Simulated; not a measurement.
{"formula": "NaSbBr2Cl4", "space_group": "P4_2/m", "property": "effective masses", "method": {"name": "r²SCAN+rVV10 without spin–orbit coupling or phonons, as the bare bands' conductivity masses, averaged over each edge's carriers at 300 K", "program": "The DFT code and BoltzTraP2 26.3.1", "known_error": "We have no test on bands as narrow as its holes', whose masses depend strongly on the functional, and whose real carriers often hop as small polarons, while in our tests the electrons' masses of 12 semiconductors were 8% off HSE06's."}, "notes": ["A carrier's mass is the harmonic mean over directions.", "The distance to the next band is the least at one k-point, among the states within 0.1 eV of the edge.", "A density-of-states mass gives the effective density of states at 300 K, and can lie under the conductivity mass where a band isn't parabolic.", "Spin–orbit coupling on its heavy atoms can change the masses markedly.", "Coordinates of k are in the reciprocal axes of the conventional cell.", "The remaining notes are on the crystal's structure and ground state.", "The gap of a halide in r²SCAN+rVV10 is typically 25 to 35% too narrow, by our tests."], "values": {"electron_mass_mₑ": 2.0, "electron_masses_by_direction_mₑ": {"in the ab plane": 1.7, "along c": 2.8}, "electron_density_of_states_mass_mₑ": 1.6, "effective_density_of_conduction_states_at_300_K_per_cm3": 5.3e+19, "conduction_bottom_at": "Γ", "distance_to_the_next_conduction_band_eV": 0.02, "hole_mass_mₑ": 8.6, "hole_masses_by_direction_mₑ": {"in the ab plane": 6.5, "along c": 22}, "hole_density_of_states_mass_mₑ": 13, "effective_density_of_valence_states_at_300_K_per_cm3": 1.2e+21, "valence_top_at": "near k = (0.33, 0.08, 0.5)", "distance_to_the_next_valence_band_eV": 0.0}, "structure": {"cell": {"a": 6.379, "c": 10.798}, "sites": [["Na", "2e", 0, 0, 0.25], ["Sb", "2c", 0, 0.5, 0], ["Br", "4j", 0.2381, 0.1785, 0], ["Cl", "8k", 0.2182, 0.6532, 0.1576]], "relaxed_in": "r²SCAN+rVV10", "starting_structure": "a calculated one, made by putting other elements into a structure from the Materials Project or the Crystallography Open Database and relaxing it with the learned potential PET-OMat"}, "ground_state": {"method": "r²SCAN+rVV10", "program": "dft", "energy_above_hull_meV_per_atom": 0, "magnetic_order": "none"}, "run_times": {"this_property": ["r²SCAN+rVV10 single point with band energies, 5 runs (16 atoms, 36 k-points): from 10 s (bands at 28 k-points) to 31 s (bands at 320 k-points) on 16 vCPUs (Intel Xeon), summing to 98 s.", "r²SCAN+rVV10 single point with band energies (16 atoms, 36 k-points, bands at 1 k-point): 14 s on 4 vCPUs (Intel Xeon).", "BoltzTraP2, band interpolation and Boltzmann transport (16 atoms, 9 bands, 425 irreducible k-points): 4 s on 4 vCPUs (Intel Xeon).", "Together these used 27 vCPU-minutes."]}}